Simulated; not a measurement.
{"formula": "CaAu4Sb", "space_group": "F-43m", "property": "Mössbauer parameters", "of": {"nucleus": "121Sb"}, "method": {"name": "r²SCAN", "program": "dft", "known_error": "In our tests its isomer shifts missed 16 measured ones by 0.5 mm/s on average, and its quadrupole couplings missed 83 measured ones of various elements, three of them Sb's, by 10% in the median."}, "notes": ["The parameters are for atoms at rest. Velocities are for the γ ray of 37.13 keV.", "The isomer shift is against InSb, from the density at the nucleus by a straight line that is fitted to the measured shifts of 16 sites. In our tests that line put InSb itself at +0.47 mm/s, and not at zero. How well it ranks similar crystals hasn't been tested.", "The values leave out spin–orbit coupling."], "structure": {"cell": {"a": 7.943}, "sites": [["Ca", "4a", 0, 0, 0], ["Au", "16e", 0.6253, 0.6253, 0.6253], ["Sb", "4c", 0.25, 0.25, 0.25]], "relaxed_in": "r²SCAN", "starting_structure": "a calculated one from the Alexandria database"}, "values": {"sites": {"Sb": {"isomer_shift_mm_per_s": -3.51, "quadrupole_coupling_mm_per_s": 0}}}, "ground_state": {"method": "r²SCAN", "program": "dft", "energy_above_hull_meV_per_atom": 64, "magnetic_order": "none"}, "notes_on_the_results": {"notes": ["By Löwdin's projections, Sb's valence shell holds 1.84 s and 3.70 p electrons. These counts move charge from anions to cations, so they compare only between sites with like neighbours, and to about 0.03 electron. In a few test crystals an s electron was worth about −19 mm/s of shift, and a p electron +1."]}, "run_times": {"this_property": ["r²SCAN single point with electric field gradients, 2 runs (6 atoms): 15 s (12×12×12 k-mesh) and 23 s (15×15×15 k-mesh) on 4 vCPUs (AMD EPYC).", "r²SCAN single point (6 atoms, 9×9×9 k-mesh): 11 s on 4 vCPUs (AMD EPYC).", "Together these used 3.3 vCPU-minutes."]}}